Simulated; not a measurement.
{"material": "amorphous La₄₀Si₃₄B₂₆ oxynitride with 39% N", "family": "silicate glasses and oxynitrides", "design": {"base": "B", "second": "Si", "second_percent": 34, "third": "La", "third_percent": 40, "fourth": null, "fourth_percent": 0, "nitrogen": 39}, "nominal_atomic_percent": {"B": 10.84, "La": 16.68, "N": 22.73, "O": 35.56, "Si": 14.18}, "method": "One cell of this glass, which learned potentials quenched from the melt and DFT then relaxed. One cell's values scatter about the glass's. Springs kept the hot anions from pairing. So fast a quench leaves more disorder than a real glass has, and the composition may really crystallise or unmix. VASP then calculated the cells in r²SCAN+rVV10 at one k-point, without spin. A cell counts as relaxed if no force is over 0.15 eV/Å. A learned potential proposes how the ions follow a strain or a field, and directions in which it slides are pinned. That can leave one cell's modulus a fifth too high. The moduli are Voigt's averages, an upper bound. Neighbours are counted within 1.32 times the cation's usual distance to its three nearest anions, and their means are over the cations. The mean bond length averages each kind of bond's median. The formation energy is from the elements' crystals and molecules, whose runs had their own cutoff and k-meshes, with no correction. The electrons' responses are plain r²SCAN's. The spectrum is of independent electrons on a finer mesh, with the empty bands raised by HSE06's shift. Tauc's line is fitted where α is 30,000 to 200,000 per cm, and no gap is given where it ends well below the cells' lowest transitions. The index is at 633 nm, from ε∞ in a finite field, with that spectrum's dispersion.", "check_against_measurements": {"summary": "Against measurements on dense films and bulk glasses of oxides and oxynitrides, this method's mean error, and its root-mean-square error in a change, were: density 1% low and 5% (45 cases); Young's modulus 18% low and 21% (29 cases); index 1% high and 3% (34 cases); dielectric constant κ 3% low and 37% (76 cases); Tauc gap 13% low and 23% (31 cases, and 1 with no value). Over amorphous materials of all sorts, they were 1% high and 2% for 50 bond lengths, and 1% high and 13% for 53 coordination numbers. No formation energy or thermal conductivity was compared.", "properties": {"density": {"bar": "met", "least_change_taken_as_resolved": "12%"}, "Young's modulus": {"bar": "missed, with an error in a change of 21% (23% among films), against a bar of 11% and 64% for predicting no change", "least_change_taken_as_resolved": "26%"}, "refractive index": {"bar": "missed, with an error in a change of 4.1% among films, against a bar of 3.5% and 19% for predicting no change", "least_change_taken_as_resolved": "7%"}, "dielectric constant κ": {"bar": "missed, with an error in a change of 37% (45% among films), against a bar of 15% and 90% for predicting no change", "least_change_taken_as_resolved": "57%"}, "Tauc gap": {"bar": "missed, with an error in a change of 23%, against a bar of 9% and 39% for predicting no change", "least_change_taken_as_resolved": "26%"}, "mean bond length": {"bar": "missed, with an error in a change of 2.7% among films, against a bar of 2% and 22% for predicting no change", "least_change_taken_as_resolved": "4%"}, "mean coordination number": {"bar": "missed, with an error in a change of 13% (15% among films), against a bar of 10% and 69% for predicting no change", "least_change_taken_as_resolved": "17%"}}}, "atoms_in_the_cell": {"B": 11, "La": 17, "N": 22, "O": 35, "Si": 13}, "density_g_per_cm3": 4.609, "youngs_modulus_gpa": 95.297, "mean_coordination": 5.049, "mean_bond_length_angstrom": 2.166, "formation_energy_ev_per_atom": -2.517, "bulk_modulus_gpa": 97.483, "shear_modulus_gpa": 35.637, "failures": [], "structure_from_the_learned_potential": {"cubic_cell_side_angstrom": 11.035, "positions_angstrom": {"B": [[5.434, 1.065, 2.838], [10.455, 5.285, 4.71], [1.82, 1.712, 0.629], [1.92, 2.225, 6.957], [9.981, 9.762, 10.863], [1.448, 10.783, 6.432], [9.529, 4.108, 6.038], [5.285, 7.528, 3.216], [9.291, 3.322, 3.585], [5.52, 10.429, 4.653], [3.953, 6.371, 0.588]], "La": [[1.183, 7.03, 10.221], [4.659, 0.806, 8.004], [2.344, 7.171, 3.468], [6.909, 2.634, 5.599], [0.842, 0.389, 9.086], [1.862, 5.272, 6.909], [7.021, 7.093, 11.024], [7.883, 6.496, 3.899], [5.069, 4.906, 8.809], [10.442, 8.696, 5.703], [3.889, 9.941, 1.029], [9.251, 5.859, 8.028], [2.466, 0.821, 3.898], [8.184, 2.811, 9.201], [5.088, 4.18, 2.302], [8.559, 10.954, 3.508], [6.498, 8.393, 6.75]], "N": [[1.158, 2.834, 10.953], [9.123, 2.326, 2.801], [4.764, 2.924, 6.659], [3.54, 7.603, 10.965], [5.481, 7.313, 4.641], [6.926, 3.033, 0.719], [7.934, 0.531, 1.368], [8.592, 9.938, 10.44], [3.634, 5.161, 5.184], [2.973, 7.57, 8.261], [1.415, 2.883, 8.08], [10.83, 4.626, 9.785], [8.743, 9.788, 7.458], [2.247, 0.828, 6.973], [9.295, 4.293, 4.496], [10.782, 6.286, 3.806], [10.703, 9.177, 9.767], [1.142, 9.714, 7.336], [0.457, 7.525, 1.528], [8.618, 3.725, 6.981], [10.71, 4.966, 6.082], [4.806, 10.993, 3.466]], "O": [[4.058, 9.825, 9.484], [6.109, 6.811, 2.338], [5.843, 5.934, 6.812], [10.824, 4.791, 1.519], [2.363, 0.689, 10.905], [6.772, 9.835, 4.514], [0.828, 10.781, 5.207], [8.886, 6.566, 1.722], [2.459, 4.931, 9.368], [3.924, 2.827, 3.892], [8.373, 7.699, 9.051], [1.801, 1.664, 1.973], [1.772, 7.637, 5.758], [4.903, 1.43, 1.476], [8.489, 7.323, 5.973], [7.358, 5.034, 9.363], [0.417, 7.185, 7.832], [8.76, 0.843, 5.678], [10.554, 10.139, 1.028], [9.692, 1.152, 8.295], [5.044, 5.614, 0.117], [2.15, 2.969, 5.744], [4.944, 2.634, 9.916], [6.305, 0.594, 10.362], [3.329, 5.812, 1.698], [6.285, 9.372, 0.695], [4.26, 8.278, 2.748], [1.75, 9.601, 2.547], [5.048, 10.498, 5.959], [10.225, 9.199, 3.382], [5.568, 7.617, 9.063], [6.41, 1.838, 3.37], [6.217, 4.748, 4.413], [9.493, 2.724, 0.284], [7.151, 1.135, 7.66]], "Si": [[10.771, 3.775, 0.25], [8.266, 2.17, 1.338], [3.755, 3.431, 5.392], [1.73, 8.163, 7.339], [7.26, 10.573, 0.226], [10.455, 6.309, 2.106], [9.114, 9.15, 8.986], [8.636, 0.441, 7.253], [1.32, 3.755, 9.487], [5.217, 5.784, 5.324], [4.069, 8.193, 9.392], [5.753, 1.967, 0.118], [0.247, 9.125, 2.115]]}}, "structure_relaxed_by_dft": {"cubic_cell_side_angstrom": 11.019, "positions_angstrom": {"B": [[5.432, 1.081, 2.849], [10.436, 5.264, 4.713], [1.817, 1.685, 0.627], [1.922, 2.21, 6.928], [9.975, 9.754, 10.86], [1.441, 10.753, 6.432], [9.49, 4.092, 6.047], [5.283, 7.543, 3.205], [9.266, 3.327, 3.579], [5.537, 10.407, 4.635], [3.939, 6.38, 0.584]], "La": [[1.181, 6.969, 10.218], [4.654, 0.799, 8.014], [2.365, 7.156, 3.472], [6.878, 2.625, 5.57], [0.829, 0.396, 9.072], [1.848, 5.243, 6.903], [7.009, 7.061, 0.0], [7.876, 6.5, 3.893], [5.044, 4.919, 8.799], [10.429, 8.684, 5.708], [3.914, 9.946, 1.04], [9.205, 5.873, 8.012], [2.447, 0.817, 3.906], [8.154, 2.822, 9.208], [5.071, 4.183, 2.292], [8.593, 10.94, 3.503], [6.482, 8.381, 6.748]], "N": [[1.162, 2.807, 10.934], [9.133, 2.323, 2.797], [4.727, 2.937, 6.664], [3.535, 7.612, 10.955], [5.449, 7.322, 4.628], [6.918, 3.04, 0.717], [7.924, 0.534, 1.38], [8.601, 9.99, 10.395], [3.609, 5.16, 5.158], [2.965, 7.52, 8.259], [1.433, 2.879, 8.047], [10.829, 4.612, 9.765], [8.746, 9.785, 7.431], [2.247, 0.812, 6.962], [9.235, 4.303, 4.487], [10.784, 6.261, 3.813], [10.699, 9.14, 9.773], [1.148, 9.685, 7.335], [0.475, 7.506, 1.532], [8.564, 3.726, 6.986], [10.677, 4.935, 6.094], [4.815, 10.993, 3.475]], "O": [[4.06, 9.816, 9.428], [6.111, 6.821, 2.327], [5.806, 5.944, 6.8], [10.844, 4.779, 1.517], [2.362, 0.662, 10.88], [6.796, 9.809, 4.473], [0.796, 10.772, 5.207], [8.883, 6.527, 1.721], [2.481, 4.9, 9.36], [3.95, 2.804, 3.883], [8.343, 7.718, 9.04], [1.789, 1.627, 1.973], [1.77, 7.618, 5.755], [4.883, 1.448, 1.48], [8.471, 7.311, 5.965], [7.346, 5.05, 9.37], [0.404, 7.158, 7.832], [8.756, 0.873, 5.658], [10.526, 10.117, 1.058], [9.684, 1.166, 8.28], [5.029, 5.614, 0.118], [2.136, 2.95, 5.701], [4.945, 2.644, 9.896], [6.283, 0.592, 10.358], [3.312, 5.805, 1.692], [6.301, 9.344, 0.684], [4.258, 8.294, 2.722], [1.752, 9.598, 2.566], [5.083, 10.464, 5.962], [10.206, 9.137, 3.393], [5.559, 7.596, 9.049], [6.431, 1.852, 3.351], [6.194, 4.749, 4.399], [9.479, 2.722, 0.29], [7.136, 1.135, 7.648]], "Si": [[10.767, 3.761, 0.249], [8.25, 2.173, 1.35], [3.742, 3.436, 5.37], [1.729, 8.137, 7.343], [7.267, 10.564, 0.228], [10.461, 6.287, 2.111], [9.114, 9.158, 8.971], [8.627, 0.456, 7.234], [1.328, 3.725, 9.463], [5.19, 5.792, 5.303], [4.059, 8.178, 9.377], [5.742, 1.972, 0.124], [0.256, 9.099, 2.126]]}}, "run_times": ["melt and quench on the learned potential PET-MAD-S 1.6 (with VASP's single points, to correct its pressure), 6 runs (96 to 103 atoms): 4,363 to 9,505 s each on 4 vCPUs (AMD EPYC, Intel Xeon).", "r²SCAN+rVV10 relaxation in VASP, 6 runs (96 to 103 atoms): 342 to 4,181 s each on 16 vCPUs (AMD EPYC, Intel Xeon).", "r²SCAN response to a field in VASP, 4 runs (96 to 103 atoms): 1,215 to 2,589 s each on 16 vCPUs (AMD EPYC, Intel Xeon).", "r²SCAN+rVV10 force constants in VASP, 4 runs (96 to 103 atoms): 851 to 1,412 s each on 16 vCPUs (AMD EPYC).", "r²SCAN+rVV10 elastic constants in VASP, 5 runs (96 to 101 atoms): 1,170 to 1,934 s each on 16 vCPUs (AMD EPYC).", "HSE06 levels in VASP, 4 runs (96 to 103 atoms): 173 to 331 s each on 16 vCPUs (AMD EPYC).", "r²SCAN optical spectrum in VASP, 4 runs (96 to 103 atoms): 774 to 1,358 s each on 16 vCPUs (AMD EPYC).", "r²SCAN+rVV10 elastic constants in VASP, with no result: 1,591 s on 16 vCPUs (AMD EPYC).", "a step, with no result: 3,695 s on 16 vCPUs (AMD EPYC)."]}